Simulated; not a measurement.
{"formula": "Li2NbF6", "space_group": "P-31m", "property": "phonon spectrum", "method": {"name": "harmonic phonons by finite displacements in r²SCAN", "program": "Our DFT code for the forces and phonopy 4.13 for the interpolation, with our own scripts for the force constants and sums", "known_error": "In our tests of r²SCAN, 11 of 136 crystals with a measured structure had an imaginary mode, and in 7 crystals whose lowest mode was at 20i to 73i cm⁻¹, VASP's lay within 9 cm⁻¹ of it."}, "notes": ["The force constants are from frozen waves at 6 distinct wavevectors, on a superlattice that is at least 9 Å across.", "In its magnetic state the force constants repeat in a cell 2 times the primitive one, in which modes are counted.", "The LO–TO splitting is from Born charges and ε∞ found by perturbation theory in our DFT code with PBEsol+U, on the crystal as relaxed in PBEsol+U, with a U of 3.5 eV on Nb, so the longitudinal modes and the highest frequency are less sure than the rest.", "The modes are counted in a larger cell than the crystal's primitive one, and each wave holds several of the crystal's own. So Γ, the zone's boundary and a wave that doubles the cell are here the larger cell's, and no frequency counts as the crystal's value at one of those.", "The dispersion's lines are in the reciprocal axes of the conventional cell, and run from Γ up to the wave that doubles the cell in which modes are counted, so each point also has the modes that are folded onto it. A point with * is interpolated, which is least sure for the lowest branches, and can make a real mode imaginary. At ζ = 0 the longitudinal modes have their shift for that direction. On a superlattice under 10 Å across, a low mode with * can be off by half or more, as one was in our test of HfVGe. The moments make some equivalent directions unlike. Each line is only one of those, and its indices don't say which.", "A negative frequency is an imaginary one.", "Wavevectors q are in the reciprocal axes of the conventional cell.", "The remaining notes are on the crystal's structure and ground state.", "r²SCAN can choose the wrong magnetic order, or give one to a crystal that really has none."], "caution": "Some of these results are doubtful; see the notes after them.", "structure": {"cell": {"a": 4.914, "c": 4.628}, "sites": [["Li", "2c", "1/3", "2/3", 0], ["Nb", "1b", 0, 0, 0.5], ["F", "6k", 0.3251, 0, 0.2429]], "relaxed_in": "r²SCAN", "starting_structure": "a measured one from the Crystallography Open Database"}, "values": {"has_imaginary_modes": true, "most_imaginary_frequency_cm-1": -111, "most_imaginary_at": "q = (0, 0, 1/2), in the larger cell", "highest_frequency_cm-1": 649, "dispersion_in_the_larger_cell_cm-1": {"(ζ, 0, 0)": {"ζ = 0": [0, 0, 0, 82, 102, 118, 134, 144, 158, 158, 163, 167, 168, 169, 173, 176, 180, 192, 198, 205, 206, 218, 252, 253, 256, 259, 261, 283, 288, 289, 291, 297, 299, 314, 322, 331, 333, 347, 395, 401, 414, 417, 423, 469, 473, 474, 492, 492, 519, 519, 565, 595, 596, 633], "ζ = 1/4*": [53, 70, 89, 95, 112, 125, 134, 144, 152, 153, 160, 164, 164, 172, 177, 179, 187, 194, 196, 204, 209, 228, 233, 239, 249, 256, 258, 270, 270, 281, 291, 300, 302, 306, 316, 331, 348, 349, 359, 386, 401, 410, 443, 460, 486, 488, 505, 510, 515, 518, 566, 595, 599, 624], "ζ = 1/2": [91, 95, 109, 118, 119, 128, 128, 129, 141, 155, 157, 171, 172, 175, 182, 182, 183, 188, 196, 208, 209, 220, 228, 233, 238, 249, 257, 258, 263, 279, 290, 296, 305, 311, 316, 342, 345, 348, 358, 371, 382, 401, 445, 459, 471, 488, 515, 520, 525, 533, 579, 592, 599, 608]}, "(ζ, ζ, 0)": {"ζ = 0": [0, 0, 0, 82, 102, 118, 134, 144, 158, 158, 163, 167, 168, 169, 173, 176, 183, 195, 198, 205, 206, 216, 252, 253, 256, 259, 260, 285, 288, 289, 291, 297, 299, 307, 314, 331, 333, 350, 401, 405, 414, 417, 423, 467, 473, 474, 492, 492, 519, 521, 565, 595, 596, 630], "ζ = 1/3*": [39, 52, 107, 111, 115, 118, 122, 127, 131, 131, 144, 148, 162, 166, 176, 196, 198, 201, 209, 214, 217, 237, 238, 242, 244, 250, 259, 262, 262, 275, 285, 292, 306, 308, 309, 331, 341, 344, 370, 374, 398, 409, 430, 439, 465, 475, 506, 519, 523, 578, 585, 592, 601, 611], "ζ = 1/2": [91, 95, 109, 118, 119, 128, 128, 129, 141, 155, 157, 171, 172, 175, 182, 182, 183, 188, 196, 208, 209, 220, 228, 233, 238, 249, 257, 258, 263, 279, 290, 296, 305, 311, 316, 342, 345, 348, 358, 371, 382, 401, 445, 459, 471, 488, 515, 520, 525, 533, 579, 592, 599, 608]}, "(0, 0, ζ)": {"ζ = 0": [0, 0, 0, 82, 102, 118, 134, 144, 158, 158, 163, 167, 168, 169, 173, 176, 179, 192, 198, 205, 206, 230, 252, 253, 256, 259, 260, 282, 288, 289, 291, 297, 299, 310, 314, 331, 333, 341, 401, 414, 417, 423, 454, 469, 473, 474, 480, 492, 492, 519, 565, 595, 596, 649], "ζ = 1/4*": [54, 57, 65, 97, 108, 114, 121, 136, 141, 146, 153, 156, 159, 165, 175, 180, 190, 197, 212, 215, 218, 227, 239, 253, 255, 255, 259, 272, 273, 281, 286, 286, 300, 313, 315, 315, 338, 342, 396, 398, 405, 407, 424, 453, 472, 478, 490, 499, 522, 547, 579, 601, 602, 646], "ζ = 1/2": [-111, 70, 87, 95, 103, 103, 104, 130, 134, 144, 152, 155, 162, 168, 172, 185, 207, 214, 216, 221, 230, 234, 237, 246, 250, 254, 256, 261, 269, 271, 282, 284, 295, 302, 305, 318, 353, 355, 362, 370, 390, 402, 451, 451, 468, 478, 503, 505, 519, 550, 603, 607, 611, 638]}}, "density_of_states": {"bin_width_cm-1": 40, "percent_of_modes": [0, 2, 8, 11, 12, 10, 11, 10, 6, 4, 4, 5, 5, 4, 4, 3, 0], "percent_imaginary": 0.2}, "mean_frequency_cm-1": null, "zero_point_energy_meV_per_atom": null, "vibrational_entropy_J_per_K_mol_atoms": null, "isochoric_heat_capacity_J_per_K_mol_atoms": null}, "ground_state": {"method": "r²SCAN", "program": "our DFT code", "energy_above_hull_meV_per_atom": 2, "magnetic_order": "antiferromagnetic", "kind_of_order_is_decided_in_this_method": false}, "notes_on_the_results": {"notes": ["There are imaginary modes at 1 of the 6 wavevectors that were calculated. The lowest calculated mode is 111i cm⁻¹ at q = (0, 0, 1/2). It has 74% of its kinetic energy on F and 26% on Li. Li moves furthest. So the crystal would distort at 0 K, unless zero-point motion prevents it. Heat can make such a structure stable, which harmonic phonons can't show.", "At Γ the optical modes are at 82, 102, 118, 134, 144, 158, 158, 163, 167, 168, 169, 173, 176, 179, 184, 198, 205, 206, 214, 252, 253, 256, 259, 260, 282, 288, 289, 291, 297, 299, 300, 314, 331, 333, 341, 350, 401, 414, 417, 423, 467, 469, 473, 474, 492, 492, 519, 522, 565, 595 and 596 cm⁻¹. That is without the field of a longitudinal wave, with which the highest is 649 cm⁻¹.", "On the zone's boundary, where a wave doubles the cell, the lowest mode at each point is 111i cm⁻¹ at q = (0, 0, 1/2), 16 cm⁻¹ at q = (1/2, −1/4, 1/4), 74 cm⁻¹ at q = (1/4, 0, 1/4), 85 cm⁻¹ at q = (1/4, 1/4, 1/4) and 91 cm⁻¹ at q = (1/2, 0, 0).", "The sums over the modes don't count as values, since they need every mode to be real. With every imaginary mode, which is 0.2% of all, taken as a real one of the same size, the sums over the zone give a mean frequency of 293 cm⁻¹, a zero-point energy of 54.5 meV per atom, and at 298 K an entropy of 22.4 and a heat capacity of 20.7 J/(K·mol of atoms).", "The forces are those of its calculated antiferromagnetic order at 0 K.", "The remaining notes are on the crystal's structure and ground state.", "The magnetic order is undecided, since the lowest states are too close to rank with confidence.", "In its magnetic order, a distortion strains the crystal by up to 1.5% and shifts atoms by up to 0.02 Å, which is averaged out in the structure that is given.", "Without a U, the gap in r²SCAN of a compound with moments on an open d shell can be several times too narrow."]}, "run_times": {"this_property": ["Our DFT code, r²SCAN single point, 133 runs (spin-polarised): from 19 s (36 atoms, 144 k-points) to 3.1 min (72 atoms, 72 k-points) on 16 vCPUs, summing to 3.4 h.", "Our DFT code, PBEsol+U single point, 3 runs (36 atoms, spin-polarised): from 9 s (32 k-points) to 12 s (120 k-points) on 16 vCPUs (AMD EPYC), summing to 32 s.", "Our DFT code, PBEsol+U search for the lowest filling of the orbitals (36 atoms, 9 k-points, spin-polarised, light settings): 53 s on 4 vCPUs (AMD EPYC).", "Our DFT code, PBEsol+U relaxation (36 atoms, 32 k-points, spin-polarised, 9 steps): 24 s on 16 vCPUs (AMD EPYC).", "Our DFT code, PBEsol+U single point with band energies, 2 runs (36 atoms, 120 k-points, spin-polarised): 22 s (bands at 16 k-points) and 28 s (bands at 47 k-points) on 16 vCPUs (AMD EPYC).", "Our DFT code, PBEsol+U DFPT permittivity and Born charges with their ground state (36 atoms, 45 k-points, further k-points of its own for the field's response, spin-polarised): 92 s on 16 vCPUs (AMD EPYC).", "phonopy, phonon spectrum and thermal properties from given force constants (18 atoms): 7 s on 4 vCPUs (AMD EPYC).", "phonopy, phonon density of states from given force constants (18 atoms): 4 s on 4 vCPUs (AMD EPYC).", "phonopy, phonon dispersion from given force constants (18 atoms): 2 s on 4 vCPUs (AMD EPYC).", "Together these used 56 vCPU-hours."]}}